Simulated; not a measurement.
{"formula": "Ho5NiSb2", "space_group": "Pnma", "property": "relaxed structure and formation energy", "method": {"name": "r²SCAN+rVV10", "program": "our DFT code", "known_error": "On compounds with a large volume per atom in our tests, it missed measured formation enthalpies by 0.06 eV per atom and volumes by 1.7% on average. Its competing phases and elements may have used any of our builds. Put on one zero, their energies agreed within 0.13 meV per atom in nine of ten, but about one magnetic run in fifty ended in another state."}, "notes": ["A learned potential took the relaxation's first steps, and DFT finished it. No distortion of lower symmetry was looked for, except any that an order of spins or orbitals brings, so the crystal may be unstable against one.", "The values with spin–orbit coupling rest on a further run, with no atom moved and the spins started along c. All the others leave it out. The coupling's change in the states at the Fermi level is from a coarse mesh of k-points, which in our tests left it up to 0.06 per eV per atom off.", "The hull is built from a list of measured and predicted phases of these elements, in the same method. Most of those were relaxed by a learned potential and then loosely by DFT, which in a few left the potential's cell as it was.", "The states at the Fermi level are averaged over about 0.1 eV.", "A label such as Ho1 counts that element's sites, in the structure's order.", "Our list of phases has no other structure of this formula, so none was compared.", "Ho is calculated as trivalent, with its 4f electrons held in the core, so their moment and levels are left out. Its PAW file is pslibrary's, regenerated with an added f projector that was set by agreement with VASP.", "Its values with spin–orbit coupling are our DFT code's without it, plus the changes that VASP finds in r²SCAN, since our DFT code can't add it with our PAW files that hold 4f electrons in the core."], "caution": "Some of these results are doubtful; see the notes after them.", "structure": {"cell": {"a": 11.991, "b": 8.673, "c": 7.839}, "sites": [["Ho", "4c", 0.0008, 0.25, 0.0454], ["Ho", "4c", 0.1935, 0.25, 0.6278], ["Ho", "4c", 0.2947, 0.25, 0.1592], ["Ho", "8d", 0.0663, 0.5386, 0.3204], ["Ni", "4c", 0.0116, 0.25, 0.4262], ["Sb", "8d", 0.1733, 0.0078, 0.9323]], "relaxed_in": "r²SCAN+rVV10", "before_relaxation": {"source": "a calculated one from the Materials Project", "space_group": "Pnma", "cell": {"a": 12.084, "b": 8.692, "c": 7.908}, "sites": [["Ho", "4c", 0.0008, 0.25, 0.0449], ["Ho", "4c", 0.192, 0.25, 0.628], ["Ho", "4c", 0.2953, 0.25, 0.159], ["Ho", "8d", 0.0668, 0.538, 0.3214], ["Ni", "4c", 0.0112, 0.25, 0.426], ["Sb", "8d", 0.1734, 0.0074, 0.9334]]}}, "values": {"formation_energy_eV_per_atom": -0.856, "energy_above_hull_meV_per_atom": 0, "band_gap_eV": 0.0, "states_at_fermi_level_per_eV_per_atom": 0.49, "unenhanced_sommerfeld_coefficient_mJ_per_K2_per_mol_of_atoms": 1.15, "density_g_per_cm3": 9.18, "volume_Å3_per_atom": 25.48, "magnetic_order_without_4f_moments": "ferromagnetic", "kind_of_order_is_decided_in_this_method": false, "net_moment_without_4f_moments_μB_per_formula_unit": 0.98, "formation_energy_with_spin_orbit_eV_per_atom": -0.853, "band_gap_with_spin_orbit_eV": 0.0, "states_at_fermi_level_with_spin_orbit_per_eV_per_atom": 0.56, "dimensions_of_bonding": 3, "is_polar": false, "nearest_neighbours_Å": {"Ho–Ni": 2.69, "Ho–Sb": 3.06}, "neighbours": {"Ho1": "1 Ni at 2.99 Å, 4 Sb (2 at 3.06 and 2 at 3.08 Å) and 6 Ho at 3.39 to 3.63 Å", "Ho2": "1 Ni at 2.69 Å, 4 Sb (2 at 3.15 and 2 at 3.19 Å) and 8 Ho at 3.64 to 3.93 Å", "Ho3": "1 Ni at 2.69 Å, 4 Sb (2 at 3.11 and 2 at 3.12 Å) and 4 Ho (1 at 3.39 and 3 at 3.63 Å)", "Ho4": "2 Ni at 2.72 and 2.86 Å (107° apart), 3 Sb (1 at 3.25, 1 at 3.33 and 1 at 3.50 Å) and 8 Ho at 3.30 to 3.79 Å", "Ni": "7 Ho at 2.69 to 2.99 Å", "Sb": "9 Ho at 3.06 to 3.50 Å"}, "lowest_mixture_of_other_formulas": [{"formula": "Ho10NiSb5", "space_group": "Pmc2_1", "share_of_atoms": 0.667, "formation_energy_eV_per_atom": -0.964, "structure_is_by_analogy": true}, {"formula": "Ho5Ni2Sb", "space_group": "I4/mcm", "share_of_atoms": 0.333, "formation_energy_eV_per_atom": -0.594, "structure_is_from": "the Materials Project"}], "energy_above_that_mixture_meV_per_atom": -15}, "notes_on_the_results": {"notes": ["A rougher run with slight opposed spins ended close enough in energy to parallel spins that those may not be the lowest, so the kind of order isn't decided.", "The formation energy is relative to hcp Ho (with weak ferromagnetic 5d moments in r²SCAN+rVV10; another order or stacking of that metal may lie slightly lower), ferromagnetic fcc Ni and rhombohedral Sb.", "The relaxed crystal is itself among the listed phases, one from the Materials Project, and the Materials Project or the COD lists a sample in its space group.", "Formation energies here have false steps from one lanthanide to the next. The energy above the hull mostly cancels these steps. These calculations overstate the lanthanides' contraction.", "DFT often gives a metal weak moments, outside its 4f shells, that the real one lacks, so this one's may not be real. In the real crystal, ordered 4f spins can induce such weak moments, and set their order."]}, "run_times": {"relaxation_and_ground_state": ["The learned potential PET-OMat, first guess at the structure, which DFT may not use (32 atoms): 8 s on 4 vCPUs (Intel Xeon).", "Our DFT code, r²SCAN+rVV10 single point, 11 runs: from 16 s (32 atoms, 72 k-points, light settings) to 10 min (64 atoms, 32 k-points, spin-polarised, light settings) on 16 vCPUs (AMD EPYC), summing to 28 min.", "Our DFT code, r²SCAN+rVV10 relaxation, 2 runs (32 atoms): 53 s (72 k-points, 6 steps) and 2.0 min (75 k-points, spin-polarised, 5 steps) on 16 vCPUs (AMD EPYC).", "Our DFT code, r²SCAN+rVV10 single point with band energies (32 atoms, 120 k-points, bands at 87 k-points, spin-polarised): 5.1 min on 16 vCPUs (AMD EPYC)."]}}